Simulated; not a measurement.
{"formula": "K6Pb2O5", "space_group": "P-1", "property": "refractive index and optical absorption", "method": {"name": "r²SCAN by independent particles, moved to HSE06's gap, without excitons, local fields, phonons or spin–orbit coupling", "program": "dft", "known_error": "In our tests on 54 crystals with direct gaps over 1.2 eV, it missed the refractive index measured below the gap by 3% on average, while Abbe numbers were about a quarter too high, and absorption near the edge was often only half the measured."}, "notes": ["If p, d or f levels of Pb form a band edge, spin–orbit coupling mixes them, which can brighten a weak or forbidden transition, though not one that parity forbids, and can shrink the spread between polarisations.", "The onsets share the error of HSE06's gap. In our tests on 150 semiconductors to which it gave 1 to 4 eV, HSE06 missed the measured gap by 0.3 eV on average, and was up to about 1 eV too narrow in ionic ones.", "Coordinates of k are in the reciprocal axes of the conventional cell.", "The remaining notes are on the crystal's structure and ground state.", "The gap in r²SCAN is typically 20 to 30% too narrow, by our tests."], "values": {"refractive_index_at_long_wavelengths": 1.89, "electronic_permittivity": 3.57, "refractive_index_at_589_nm": 1.99, "refractive_index_at_589_nm_by_polarisation": {"at 25° from a": 1.95, "at 31° from b": 2.0, "at 29° from c": 2.02}, "birefringence_at_long_wavelengths": 0.055, "birefringence_at_589_nm": 0.069, "abbe_number": 10, "onset_of_direct_absorption_at_1_per_μm_eV": 3.28, "onset_above_band_gap_eV": 0.19, "onset_of_direct_absorption_at_10_per_μm_eV": 3.44, "direct_absorption_at_589_nm_per_μm": 0, "efficiency_of_an_ideal_solar_cell_0.5_μm_thick_by_direct_absorption_percent": 2.4}, "structure": {"cell": {"a": 6.408, "b": 7.6, "c": 12.455, "alpha": 78.82, "beta": 84.11, "gamma": 87.73}, "sites": [["K", "2i", 0.0678, 0.3928, 0.1349], ["K", "2i", 0.0906, 0.8672, 0.1246], ["K", "2i", 0.185, 0.0507, 0.3771], ["K", "2i", 0.1958, 0.5122, 0.378], ["K", "2i", 0.2771, 0.7005, 0.6254], ["K", "2i", 0.4198, 0.407, 0.8835], ["Pb", "2i", 0.2569, 0.2103, 0.6363], ["Pb", "2i", 0.4116, 0.8704, 0.8543], ["O", "2i", 0.0147, 0.242, 0.5265], ["O", "2i", 0.1173, 0.3827, 0.743], ["O", "2i", 0.1467, 0.9483, 0.7446], ["O", "2i", 0.245, 0.6735, 0.9777], ["O", "2i", 0.4212, 0.3067, 0.2422]], "relaxed_in": "r²SCAN", "starting_structure": "a calculated one from the Materials Project"}, "ground_state": {"method": "r²SCAN", "program": "dft", "energy_above_hull_meV_per_atom": 0, "magnetic_order": "none"}, "notes_on_the_results": {"notes": ["Every transition is moved up by 0.54 eV, which makes the least direct gap 3.09 eV, as in HSE06. That is also its band gap, to within 0.02 eV.", "The transition across r²SCAN's least direct gap, at the zone-boundary point k = (0.5, 0, 0), is forbidden or nearly so: its Kane energy 2|p|²/m is under 0.01 eV. The first transition at that point whose mean Kane energy is 1 eV or more lies 0.86 eV higher.", "Some polarisation reaches 1 per μm at 3.25 eV, and at 3.35 eV all of them do, a spread of 0.10 eV. The first polarisation lies at 40° from a and the last at 39° from b, 89° apart.", "Up to 10 eV, the mean ε₂, smoothed, has peaks of 4.0 at 4.0 eV, 3.7 at 5.9 eV and 2.3 at 7.5 eV.", "Sunlight (AM1.5G) offers 1.4 mA/cm² above the band gap of 3.08 eV, of which a film 500 nm thick on a mirror, with no reflection at its front, absorbs 0.9. With only the radiative loss of a perfect absorber with that gap, a film's efficiency would be 2.4%."]}, "run_times": {"this_property": ["HSE06 single point with band energies (26 atoms, 18 k-points, bands at 7 k-points): 51 s on 32 vCPUs (AMD EPYC).", "r²SCAN single point with independent-particle optics, 2 runs (26 atoms, 36 k-points): 38 s (1 k-point for the optics, 50 empty bands) and 9.5 min (110 empty bands) on 16 vCPUs (AMD EPYC).", "Together these used 3.2 vCPU-hours."]}}